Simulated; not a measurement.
{"formula": "V2CrCoIr2Al2", "space_group": "P-4m2", "property": "magnetic moments under pressure", "method": {"name": "r²SCAN, from cells of slightly less and more volume with the shape and atoms relaxed, at 0 K", "program": "dft", "known_error": "In our tests of r²SCAN on three strongly magnetic metals, the net moment's fall with pressure was within 12% of the measured one in two of them, but three times too small in YFe₂, and in 29 crystals whose d ln m/d ln V was 1 or more, another meta-GGA found no magnetic order in half, and typically differed by a factor of two in the rest."}, "notes": ["The values leave out spin–orbit coupling.", "The remaining notes are on the crystal's structure and ground state.", "r²SCAN puts the magnetic metals Cr, Fe and Co too low in energy beside many of their compounds, so one that has been made can seem unstable, most of all where that element is among its competing phases.", "r²SCAN can give a metal moments that are too large, or that the real one lacks, and can choose the wrong order."], "values": {"log_moment_slope_with_log_volume": 2.58, "hydrostatic_bulk_modulus_GPa": 210}, "structure": {"cell": {"a": 4.191, "c": 5.963}, "sites": [["V", "2g", 0, 0.5, 0.2452], ["Cr", "1a", 0, 0, 0], ["Co", "1c", 0.5, 0.5, 0.5], ["Ir", "1b", 0.5, 0.5, 0], ["Ir", "1d", 0, 0, 0.5], ["Al", "2g", 0, 0.5, 0.7397]], "relaxed_in": "r²SCAN", "starting_structure": "a calculated one from the Open Quantum Materials Database"}, "ground_state": {"method": "r²SCAN", "program": "dft", "energy_above_hull_meV_per_atom": 13, "magnetic_order": "ferrimagnetic"}, "notes_on_the_results": {"notes": ["With 2% less and more volume (steps of 0.02 in ln V), and the shape and atoms relaxed, in the same magnetic order, the pressure changes by +4.39 and −3.99 GPa, which is a bulk modulus of 210 GPa. Each 1% of volume changes a by 0.34% and c by 0.32%.", "The integral of the spin density's size, which is 0.72 μB per atom, changes by −5.17% when squeezed and by +5.13% when stretched, so d ln m/d ln V is 2.58. The net moment doesn't change."]}, "run_times": {"this_property": ["r²SCAN relaxation in a fixed cell, 5 runs (8 atoms, 810 k-points, spin-polarised): from 20 s to 33 s (both of those: 3 steps) on 16 vCPUs, summing to 2.1 min."]}}